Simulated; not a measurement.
{"material": "amorphous LuPrO₃ on monolayer WS₂", "family": "amorphous insulators on monolayer channels", "design": {"channel": "WS2", "host": "Lu", "guest": "Pr", "share": 0.5, "nitrogen": 0}, "what": "one periodic stack of amorphous LuPrO₃ and monolayer WS₂, with two interfaces", "formula": "Lu21Pr21W12H8O67S24", "method": "A stack is periodic, with one perfect trigonal prismatic sheet of 12 formula units between the two faces of a film of the insulator. The film was melted and quenched alone by the learned potential PET-MAD, with every mass set to 25 u, and four hydrogens on each face, which extra anions balance (two H₂O in an oxide). Restraints kept it within 21 Å, the anions apart, and each hydrogen on an anion near its face. That potential, with D3's dispersion, laid the sheet on the film and set the stack's height. Then r²SCAN+rVV10 relaxed its atoms for up to about eight steps at Γ, and r²SCAN at one other k-point lined up the sheet and the film's middle by the potentials at their atoms. The insulator's edges are medians over 6 cells of the glass alone, which PET-MAD quenched and r²SCAN relaxed. They are from PBE0 with 1/ε∞ of exact exchange, in one snapshot of PET-MAD's zero-point and 300 K vibrations. The sheet is cut from the 2H crystal, as r²SCAN+rVV10 relaxes that. Its edges are the free sheet's in HSE06, each moved as spin–orbit coupling moves r²SCAN's. The code is our DFT code, but for the crystal, the spin–orbit shifts and the glass's ε∞, which are VASP's.", "check_against_measurements": {"summary": "This method failed its check, against 20 barriers for holes by photoemission on MoS₂ and WS₂ of one or more layers. A change of insulator was 1.31 eV off (root mean square), where 0.5 was allowed and predicting no change gives 1.28. The values were 1.0 eV off, and the worst, one each of TiO₂ and ZnO, 2.5 eV. Three changes of channel on silica were 0.95 eV off, against 0.57. Six conduction edges by internal photoemission were from 0.4 eV too low to 1.4 eV too high. These figures are from before hydrogen was tethered to the anions in the melt. The channel's gap, which the barrier for electrons subtracts, is unchecked, as are the density, the permittivity and the bonds.", "properties": {}}, "known_limit": "Where our DFT code holds a lanthanide's 4f shell in the core, it uses pslibrary's PAW files with an added f projector. That projector was set by agreement with VASP, so a repeat in VASP isn't wholly independent.", "caveats": ["The barriers rest on the dipoles of the film's faces, which the potential and the assumed amount of hydrogen set, and the standard errors leave that out. The potential feels no long-range field, and nothing keeps a film unpolarised. So a stack's barriers are for the film's middle, between faces whose own can differ by 2 eV. An insulator that is grown on a sheet may meet it quite differently, and its screening of the sheet's gap isn't included.", "A stack has a gap if r²SCAN gives it over 0.3 eV at its one k-point. The others are averaged in, and the mean is unsound if they are the majority.", "The learned potential treated Pr as La. DFT has Pr with its 4f shell in the core, so the edges leave out any 4f levels.", "By our own rule, a cell is partly crystallised if its cations' strongest Bragg peak is over half a perfect crystal's. Glassy ones have 0.15 to 0.4 of it, and some lie between.", "The hybrid's gaps of these glasses can miss those of real films by about 2 eV either way. Silica's is 9.9 eV against a measured 8.9 (Afanas'ev and Stesmans, 2000).", "The quick quench leaves defects in some films, such as molecules of water, or silicon with under four anions."], "this_stack": {"electron_barrier_ev": 3.365, "hole_barrier_ev": -0.154, "r2scan_gap_at_one_k_point_ev": 0.946}, "mean_of_all_stacks": {"electron_barrier_ev": 3.296, "hole_barrier_ev": -0.086, "percent_with_a_gap": 100.0}, "partly_crystallised": false, "strongest_bragg_peak_of_the_cations": 0.406, "closest_pair_across_without_hydrogen": {"atoms": "S–O", "angstrom": 2.96}, "hydrogens_on_no_anion": 0, "oxygens_with_two_or_more_hydrogens": 0, "quench_ps": 15.0, "structure_from_learned_potential": {"lattice_angstrom": [[10.97, 0.0, 0.0], [-5.485, 9.5, 0.0], [0.0, 0.0, 24.902]], "sites_fractional": [["W", 0.1627, 0.6758, 0.0515], ["S", 0.8282, 0.341, 0.9885], ["S", 0.8286, 0.3419, 0.1136], ["W", 0.3302, 0.0092, 0.0507], ["S", 0.9963, 0.6751, 0.9881], ["S", 0.9953, 0.6756, 0.1135], ["W", 0.1618, 0.1754, 0.0514], ["S", 0.8291, 0.8415, 0.9878], ["S", 0.8308, 0.8432, 0.1137], ["W", 0.3296, 0.5098, 0.0532], ["S", 0.9969, 0.1762, 0.988], ["S", 0.9936, 0.1753, 0.1128], ["W", 0.4975, 0.8424, 0.0512], ["S", 0.1637, 0.5098, 0.9902], ["S", 0.1604, 0.5086, 0.1147], ["W", 0.4967, 0.3419, 0.0514], ["S", 0.1632, 0.0101, 0.9882], ["S", 0.1632, 0.0089, 0.1129], ["W", 0.663, 0.6752, 0.0513], ["S", 0.3284, 0.3429, 0.9907], ["S", 0.3295, 0.3417, 0.1146], ["W", 0.8283, 0.0081, 0.0503], ["S", 0.4949, 0.674, 0.9891], ["S", 0.4974, 0.6764, 0.1151], ["W", 0.662, 0.1742, 0.0507], ["S", 0.3297, 0.8413, 0.9886], ["S", 0.331, 0.8427, 0.113], ["W", 0.8286, 0.5081, 0.0507], ["S", 0.4955, 0.1751, 0.9879], ["S", 0.4961, 0.1749, 0.1138], ["W", 0.9958, 0.8421, 0.0505], ["S", 0.6615, 0.5085, 0.988], ["S", 0.6632, 0.5082, 0.1133], ["W", 0.9951, 0.3422, 0.0512], ["S", 0.6621, 0.0077, 0.9874], ["S", 0.6637, 0.0095, 0.1136], ["O", 0.1213, 0.1592, 0.4954], ["Lu", 0.6731, 0.6176, 0.5537], ["O", 0.4196, 0.4837, 0.4614], ["O", 0.2293, 0.7435, 0.5364], ["O", 0.7139, 0.9733, 0.2654], ["Pr", 0.6579, 0.2618, 0.5629], ["O", 0.7464, 0.4218, 0.8609], ["O", 0.4011, 0.7709, 0.7351], ["Pr", 0.7919, 0.2427, 0.8201], ["Lu", 0.8031, 0.5934, 0.3116], ["O", 0.7683, 0.51, 0.6034], ["O", 0.1914, 0.7599, 0.3512], ["Pr", 0.3651, 0.6546, 0.5045], ["O", 0.7304, 0.5218, 0.7226], ["Pr", 0.4133, 0.2221, 0.3423], ["Pr", 0.2562, 0.4689, 0.631], ["O", 0.5291, 0.1061, 0.3159], ["O", 0.8644, 0.7135, 0.8319], ["O", 0.7562, 0.2304, 0.7256], ["O", 0.1924, 0.4229, 0.5408], ["O", 0.6649, 0.7701, 0.7674], ["O", 0.3199, 0.0227, 0.4008], ["Lu", 0.5867, 0.4739, 0.6601], ["O", 0.1484, 0.0688, 0.804], ["O", 0.6328, 0.7766, 0.5075], ["Lu", 0.9552, 0.9485, 0.4902], ["O", 0.128, 0.2011, 0.2228], ["Lu", 0.0345, 0.5459, 0.3763], ["Pr", 0.0787, 0.9722, 0.2395], ["O", 0.8975, 0.6393, 0.3919], ["Pr", 0.9915, 0.6484, 0.5205], ["O", 0.5215, 0.0761, 0.8071], ["O", 0.6908, 0.7209, 0.6332], ["O", 0.8665, 0.273, 0.606], ["O", 0.6403, 0.9633, 0.6658], ["O", 0.3245, 0.0131, 0.6864], ["Pr", 0.9458, 0.8698, 0.6392], ["Lu", 0.422, 0.9052, 0.3595], ["O", 0.9744, 0.5068, 0.7769], ["O", 0.6308, 0.4259, 0.3716], ["O", 0.0854, 0.8571, 0.4671], ["Lu", 0.6495, 0.8945, 0.5863], ["O", 0.7143, 0.5076, 0.491], ["Lu", 0.5212, 0.1453, 0.7235], ["O", 0.2239, 0.8968, 0.8689], ["O", 0.971, 0.5519, 0.2929], ["Lu", 0.1544, 0.3314, 0.2937], ["Pr", 0.8967, 0.9276, 0.8049], ["O", 0.1302, 0.6098, 0.6616], ["O", 0.4347, 0.2564, 0.762], ["O", 0.9285, 0.8206, 0.302], ["Pr", 0.513, 0.8349, 0.8216], ["Lu", 0.0016, 0.2159, 0.5588], ["O", 0.8814, 0.0207, 0.6024], ["O", 0.5014, 0.6248, 0.8547], ["O", 0.7628, 0.0257, 0.8337], ["O", 0.5529, 0.998, 0.5488], ["Pr", 0.4739, 0.6042, 0.2671], ["O", 0.2541, 0.6482, 0.8407], ["O", 0.2298, 0.5141, 0.2476], ["Lu", 0.315, 0.1319, 0.618], ["O", 0.8489, 0.3204, 0.3725], ["Pr", 0.3023, 0.8232, 0.6346], ["Pr", 0.2829, 0.4641, 0.8785], ["O", 0.4283, 0.8441, 0.4434], ["Pr", 0.6308, 0.6089, 0.4205], ["O", 0.1878, 0.2239, 0.6149], ["Lu", 0.8071, 0.9163, 0.3346], ["O", 0.4071, 0.1844, 0.5402], ["O", 0.9209, 0.9409, 0.4076], ["O", 0.0037, 0.3916, 0.8782], ["O", 0.2201, 0.377, 0.7977], ["O", 0.9483, 0.1527, 0.3256], ["O", 0.8874, 0.7857, 0.5488], ["O", 0.1454, 0.4308, 0.3696], ["O", 0.2019, 0.8482, 0.2223], ["O", 0.5391, 0.2587, 0.646], ["O", 0.6561, 0.5354, 0.2441], ["Lu", 0.6437, 0.0019, 0.466], ["O", 0.9532, 0.0183, 0.7132], ["Pr", 0.1987, 0.5512, 0.7539], ["Lu", 0.3263, 0.3257, 0.5197], ["O", 0.4672, 0.4594, 0.583], ["Pr", 0.3254, 0.9729, 0.4908], ["O", 0.0663, 0.3293, 0.6967], ["O", 0.4161, 0.7762, 0.2932], ["O", 0.364, 0.3938, 0.3095], ["O", 0.4195, 0.3115, 0.8747], ["O", 0.6768, 0.9973, 0.379], ["O", 0.8561, 0.0984, 0.4948], ["Pr", 0.6328, 0.5418, 0.8067], ["Pr", 0.9987, 0.2354, 0.4149], ["Lu", 0.751, 0.3858, 0.4306], ["Lu", 0.7399, 0.1535, 0.3176], ["O", 0.9697, 0.4738, 0.4616], ["O", 0.4336, 0.714, 0.6052], ["Pr", 0.0173, 0.635, 0.8543], ["Pr", 0.2037, 0.2206, 0.7359], ["O", 0.4262, 0.5109, 0.6975], ["O", 0.1798, 0.0616, 0.316], ["Lu", 0.8582, 0.1357, 0.6771], ["Lu", 0.0854, 0.8805, 0.3778], ["Lu", 0.3479, 0.1123, 0.8331], ["O", 0.6315, 0.1893, 0.4679], ["Pr", 0.8867, 0.4578, 0.6847], ["O", 0.1637, 0.9238, 0.596], ["O", 0.6514, 0.6951, 0.3363], ["Lu", 0.1939, 0.6789, 0.2697], ["Lu", 0.5589, 0.7475, 0.6955], ["H", 0.2745, 0.8837, 0.1951], ["H", 0.1323, 0.2463, 0.1892], ["H", 0.664, 0.502, 0.2093], ["H", 0.6116, 0.9174, 0.2625], ["H", 0.7052, 0.403, 0.8962], ["H", 0.9708, 0.3567, 0.9139], ["H", 0.2729, 0.8742, 0.8957], ["H", 0.4539, 0.3192, 0.9107]]}, "structure_after_r2scan": {"lattice_angstrom": [[10.97, 0.0, 0.0], [-5.485, 9.5, 0.0], [0.0, 0.0, 24.902]], "sites_fractional": [["W", 0.143, 0.6548, 0.0513], ["S", 0.8077, 0.3193, 0.9876], ["S", 0.808, 0.32, 0.1135], ["W", 0.3084, 0.987, 0.0502], ["S", 0.9763, 0.6539, 0.9874], ["S", 0.9748, 0.6542, 0.1135], ["W", 0.1401, 0.1536, 0.0504], ["S", 0.8078, 0.8198, 0.9868], ["S", 0.8093, 0.8217, 0.1135], ["W", 0.3094, 0.4888, 0.0524], ["S", 0.9749, 0.1541, 0.9867], ["S", 0.9728, 0.1529, 0.113], ["W", 0.4753, 0.8205, 0.051], ["S", 0.1446, 0.489, 0.9893], ["S", 0.1406, 0.4869, 0.1148], ["W", 0.4757, 0.3201, 0.0503], ["S", 0.1418, 0.9877, 0.987], ["S", 0.1414, 0.9875, 0.1131], ["W", 0.6423, 0.6542, 0.0508], ["S", 0.3078, 0.3219, 0.9883], ["S", 0.3094, 0.32, 0.1133], ["W", 0.8081, 0.987, 0.0498], ["S", 0.4752, 0.654, 0.9886], ["S", 0.4772, 0.6554, 0.1151], ["W", 0.6412, 0.153, 0.0503], ["S", 0.3089, 0.8204, 0.9874], ["S", 0.3099, 0.8214, 0.1137], ["W", 0.8087, 0.4869, 0.0503], ["S", 0.4747, 0.1531, 0.9869], ["S", 0.4751, 0.1534, 0.1135], ["W", 0.9749, 0.8208, 0.05], ["S", 0.6418, 0.4878, 0.9873], ["S", 0.6422, 0.4865, 0.1132], ["W", 0.9751, 0.3203, 0.0506], ["S", 0.6406, 0.9861, 0.9869], ["S", 0.6427, 0.9877, 0.1135], ["O", 0.1219, 0.1844, 0.4891], ["Lu", 0.6783, 0.6105, 0.571], ["O", 0.4459, 0.4999, 0.4686], ["O", 0.2221, 0.7393, 0.5305], ["O", 0.6888, 0.9518, 0.2659], ["Pr", 0.6548, 0.2763, 0.5625], ["O", 0.7652, 0.4442, 0.8624], ["O", 0.4346, 0.8071, 0.7389], ["Pr", 0.8017, 0.267, 0.8144], ["Lu", 0.7994, 0.5901, 0.3194], ["O", 0.7534, 0.5042, 0.6175], ["O", 0.1845, 0.7512, 0.3534], ["Pr", 0.3813, 0.6662, 0.5061], ["O", 0.7253, 0.5179, 0.7317], ["Pr", 0.4228, 0.2258, 0.3493], ["Pr", 0.2679, 0.4706, 0.633], ["O", 0.5226, 0.1059, 0.3122], ["O", 0.8838, 0.7434, 0.8374], ["O", 0.775, 0.244, 0.7229], ["O", 0.2087, 0.433, 0.5439], ["O", 0.6786, 0.7861, 0.7707], ["O", 0.3184, 0.0184, 0.3999], ["Lu", 0.5568, 0.4236, 0.6795], ["O", 0.1566, 0.0893, 0.8049], ["O", 0.6459, 0.8037, 0.5031], ["Lu", 0.9533, 0.9666, 0.4945], ["O", 0.118, 0.18, 0.2165], ["Lu", 0.0343, 0.5315, 0.3789], ["Pr", 0.0875, 0.9668, 0.2482], ["O", 0.9074, 0.6361, 0.405], ["Pr", 0.991, 0.6609, 0.5067], ["O", 0.5441, 0.0974, 0.8029], ["O", 0.7191, 0.7683, 0.632], ["O", 0.8703, 0.2983, 0.6022], ["O", 0.6474, 0.9883, 0.6643], ["O", 0.3281, 0.9863, 0.6824], ["Pr", 0.9697, 0.9166, 0.6317], ["Lu", 0.4152, 0.9023, 0.3602], ["O", 0.9932, 0.5343, 0.776], ["O", 0.6383, 0.4299, 0.3771], ["O", 0.0898, 0.8833, 0.4679], ["Lu", 0.6576, 0.9108, 0.5849], ["O", 0.7212, 0.4913, 0.5016], ["Lu", 0.5349, 0.0972, 0.7138], ["O", 0.2449, 0.9166, 0.8618], ["O", 0.9638, 0.5473, 0.2971], ["Lu", 0.153, 0.3168, 0.2889], ["Pr", 0.9112, 0.9521, 0.803], ["O", 0.1429, 0.6148, 0.6623], ["O", 0.4261, 0.2496, 0.741], ["O", 0.9269, 0.817, 0.3077], ["Pr", 0.54, 0.8587, 0.823], ["Lu", 0.9893, 0.2649, 0.5412], ["O", 0.9018, 0.0582, 0.5879], ["O", 0.5243, 0.6545, 0.8656], ["O", 0.7849, 0.0552, 0.836], ["O", 0.5395, 0.9925, 0.5469], ["Pr", 0.4756, 0.6006, 0.278], ["O", 0.2746, 0.6795, 0.8431], ["O", 0.2297, 0.5058, 0.2454], ["Lu", 0.3276, 0.1289, 0.6227], ["O", 0.8445, 0.3112, 0.3719], ["Pr", 0.2968, 0.8159, 0.6223], ["Pr", 0.2954, 0.4905, 0.8764], ["O", 0.4231, 0.8402, 0.4414], ["Pr", 0.6669, 0.6332, 0.4358], ["O", 0.2044, 0.2179, 0.6375], ["Lu", 0.796, 0.9082, 0.3356], ["O", 0.4063, 0.1887, 0.5412], ["O", 0.9081, 0.9391, 0.4102], ["O", 0.0167, 0.4145, 0.8786], ["O", 0.2403, 0.414, 0.7962], ["O", 0.9384, 0.1391, 0.3172], ["O", 0.8822, 0.7815, 0.5446], ["O", 0.1458, 0.4234, 0.3622], ["O", 0.2166, 0.8511, 0.2263], ["O", 0.5512, 0.2337, 0.646], ["O", 0.6698, 0.5618, 0.247], ["Lu", 0.6374, 0.998, 0.4629], ["O", 0.9559, 0.0359, 0.7112], ["Pr", 0.2207, 0.5867, 0.7519], ["Lu", 0.3321, 0.3324, 0.5212], ["O", 0.4665, 0.4452, 0.593], ["Pr", 0.3322, 0.9804, 0.4925], ["O", 0.0723, 0.3512, 0.6971], ["O", 0.4075, 0.77, 0.2941], ["O", 0.3632, 0.3736, 0.3024], ["O", 0.4358, 0.3322, 0.8639], ["O", 0.6689, 0.9959, 0.376], ["O", 0.8518, 0.1167, 0.4847], ["Pr", 0.6578, 0.5748, 0.8131], ["Pr", 0.994, 0.2173, 0.4077], ["Lu", 0.7473, 0.3703, 0.434], ["Lu", 0.7336, 0.149, 0.3143], ["O", 0.9683, 0.4394, 0.467], ["O", 0.4452, 0.7174, 0.6021], ["Pr", 0.0315, 0.6532, 0.8528], ["Pr", 0.1981, 0.2395, 0.735], ["O", 0.4374, 0.5327, 0.7016], ["O", 0.1778, 0.0725, 0.3231], ["Lu", 0.8765, 0.162, 0.6706], ["Lu", 0.0884, 0.8833, 0.3818], ["Lu", 0.3634, 0.1315, 0.8191], ["O", 0.6034, 0.1755, 0.4642], ["Pr", 0.8954, 0.4734, 0.6845], ["O", 0.1712, 0.9339, 0.5886], ["O", 0.6497, 0.687, 0.3469], ["Lu", 0.1877, 0.665, 0.2721], ["Lu", 0.578, 0.7618, 0.6966], ["H", 0.3174, 0.9099, 0.2217], ["H", 0.1888, 0.242, 0.1914], ["H", 0.6679, 0.5095, 0.2157], ["H", 0.5854, 0.8989, 0.2662], ["H", 0.7314, 0.4228, 0.8989], ["H", 0.9733, 0.3636, 0.9111], ["H", 0.2949, 0.8652, 0.866], ["H", 0.4855, 0.3416, 0.897]]}, "definitions": "The barrier for holes is the channel's valence edge less the insulator's, and that for electrons is the insulator's conduction edge less the channel's. By our own rule, the glass's valence edge passes over one filled level for every 20 anions, which in oxides usually puts it 0.2 to 0.7 eV under the highest, and with nitrogen can put it further. Its conduction edge passes over up to as many empty levels that are spread over fewer than ten atoms.", "run_times": ["r²SCAN and HSE06 on the channel in our DFT code, 2 runs (3 to 12 atoms): 22 to 28 s each on 16 vCPUs (AMD EPYC, Intel Xeon).", "melt, quench and vibrations of the glass with PET-MAD, 6 runs (95 atoms): 1,451 to 1,990 s each on 4 vCPUs (AMD EPYC).", "r²SCAN relaxation of the glass in our DFT code, 6 runs (95 atoms): 149 to 1,392 s each on 16 vCPUs (AMD EPYC, Intel Xeon).", "levels of the glass in our DFT code, once with HSE06 and twice with dielectric-dependent PBE0, 6 runs (95 atoms): 384 to 648 s each on 16 vCPUs (AMD EPYC).", "melt and quench of the film with PET-MAD, 16 runs (117 atoms): 1,520 to 2,003 s each on 4 vCPUs (AMD EPYC).", "relaxation of the sheet on the film with PET-MAD and D3, 16 runs (153 atoms): 268 to 1,030 s each on 4 vCPUs (AMD EPYC, Intel Xeon).", "r²SCAN+rVV10 relaxation of the stack in our DFT code, 15 runs (153 atoms): 112 to 202 s each on 16 vCPUs (AMD EPYC).", "r²SCAN+rVV10 relaxation of the stack in our DFT code, with no result as it stopped with an error, 2 runs: 18 s each on 16 vCPUs (AMD EPYC)."]}